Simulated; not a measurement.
{"formula": "Sc2InSe4", "space_group": "Cmcm", "property": "electric field gradients and quadrupole couplings", "method": {"name": "r²SCAN", "program": "dft", "known_error": "In our tests on 74 crystals, 83 quadrupole couplings of various elements lay typically 10% from the measured ones, and within 25% four times in five, though small ones can be far off."}, "notes": ["The gradients are for atoms at rest. Vzz is the tensor's principal value of largest size. A coupling is the size of eQVzz/h, for the isotope's tabulated quadrupole moment Q (Stone, IAEA, INDC(NDS)-0833, 2021). A site's number counts its element's sites in the structure's order.", "Spin–orbit coupling is left out, which can move the gradients at and beside In. In our tests it moved some heavy elements' by next to nothing, and Bi's in Bi₂Se₃ by over half."], "caution": "Some of these results are doubtful; see the notes after them.", "values": {"sites": {"Sc": {"Vzz_1e21_V_per_m2": -0.73, "asymmetry": 0.02, "isotope": "45Sc", "quadrupole_coupling_size_MHz": 3.9, "highest_NQR_line_MHz": 0.836}, "In": {"Vzz_1e21_V_per_m2": 12.8, "asymmetry": 0.08, "Vzz_axis": "along c", "isotope": "115In", "quadrupole_coupling_size_MHz": 240, "highest_NQR_line_MHz": 39.9}, "Se1": {"Vzz_1e21_V_per_m2": -6.83, "asymmetry": 0.15}, "Se2": {"Vzz_1e21_V_per_m2": 12.9, "asymmetry": 0.43}, "Se3": {"Vzz_1e21_V_per_m2": 7.11, "asymmetry": 0.76}}}, "structure": {"cell": {"a": 3.829, "b": 12.826, "c": 13.564}, "sites": [["Sc", "8f", 0, 0.3645, 0.0648], ["In", "4c", 0, 0.1046, 0.25], ["Se", "4a", 0, 0, 0], ["Se", "4c", 0, 0.4477, 0.25], ["Se", "8f", 0, 0.272, 0.6141]], "relaxed_in": "r²SCAN", "starting_structure": "a calculated one from the Alexandria database"}, "ground_state": {"method": "r²SCAN", "program": "dft", "energy_above_hull_meV_per_atom": 111, "magnetic_order": "none"}, "notes_on_the_results": {"notes": ["By Löwdin's projections, In's p orbital along the axis of Vzz holds 0.36 electrons, and the two across it 0.48 each on average. These counts move charge from anions to cations, so they compare only between sites with like neighbours, and to about 0.03 electron. In our tests an imbalance of under 0.2 electron followed the gradient poorly.", "At Sc, Se1, Se2 and Se3, a coarser mesh of k-points may change the gradient by up to a quarter, or by 0.04 × 10²¹ V/m² where it is small."]}, "run_times": {"this_property": ["r²SCAN single point with electric field gradients, 2 runs (14 atoms): 13 s (324 k-points) and 25 s (640 k-points) on 16 vCPUs (AMD EPYC).", "r²SCAN single point (14 atoms, 324 k-points): 25 s on 16 vCPUs (AMD EPYC).", "Together these used 17 vCPU-minutes."]}}